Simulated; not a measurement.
{"formula": "CsRbSnTeSe2", "space_group": "C2/m", "property": "orbital make-up of the electronic states", "method": {"name": "r²SCAN+rVV10, with Löwdin's projections of the states", "program": "our DFT code", "known_error": "In our tests on 61 crystals, our DFT code and VASP agreed within 0.05 eV on a centre and 1 point on a share nine times in ten, but another choice of orbitals often changes a share by 10 to 60% of itself, and typically moves a centre by 0.1 eV, or by 0.3 for an early metal's d and 0.7 for a metal's p."}, "notes": ["Our DFT code projects the states on free atoms' orbitals, made orthogonal by Löwdin's method, and our own script averages over energy, so counts and shares are approximate.", "A shell's centre is the mean energy of the middle 80% of its filled states, over all its element's atoms, and its marks are the means around their 10% and 90% points. Its count includes its share of the bonds, so a formally empty shell has one too.", "Energies are from the valence-band top, and states are counted down to −17 eV. A shell may have gaps between its marks, so its centre is a mean and needn't be a level. Weight in a distant band can pull a mark far out, and the centre too.", "The shares of the highest filled and the lowest empty state are means over any states that are degenerate with them. Those within 0.3 eV can differ, since a flatter band nearby can outweigh that state.", "The rest of the states lies in shells that aren't named, such as most elements' outer s, or in no orbital, as between the atoms. Most metals' empty p shells aren't projected on, so their neighbours' counts and shares take in part of that weight.", "The empty d shell of Cs isn't projected on, so the other atoms' shares take in part of that weight.", "The remaining notes are on the crystal's structure and ground state.", "The gap in r²SCAN+rVV10 is typically 20 to 30% too narrow, by our tests."], "structure": {"cell": {"a": 15.136, "b": 7.53, "c": 10.717, "beta": 127.06}, "sites": [["Cs", "4i", 0.1825, 0, 0.8079], ["Rb", "4i", 0.4058, 0, 0.645], ["Sn", "4i", 0.1237, 0, 0.1927], ["Te", "4i", 0.3223, 0, 0.2502], ["Se", "4g", 0, 0.2566, 0], ["Se", "4i", 0.1191, 0, 0.4191]], "relaxed_in": "r²SCAN+rVV10", "starting_structure": "a calculated one from the Open Quantum Materials Database"}, "values": {"filled_shells": {"Cs 5p": {"electrons_per_atom": 6.0, "centre_eV": -7.89, "lower_mark_eV": -8.0, "upper_mark_eV": -7.8}, "Rb 4p": {"electrons_per_atom": 6.0, "centre_eV": -10.56, "lower_mark_eV": -10.7, "upper_mark_eV": -10.3}, "Sn 5s": {"electrons_per_atom": 1.3, "centre_eV": -7.62, "lower_mark_eV": -12.8, "upper_mark_eV": -5.9}, "Sn 5p": {"electrons_per_atom": 2.1, "centre_eV": null, "lower_mark_eV": null, "upper_mark_eV": -2.0}, "Te 5s": {"electrons_per_atom": 1.8, "centre_eV": -9.68, "lower_mark_eV": -10.6, "upper_mark_eV": -6.2}, "Te 5p": {"electrons_per_atom": 4.8, "centre_eV": -0.83, "lower_mark_eV": -3.2, "upper_mark_eV": -0.2}, "Se 4p": {"electrons_per_atom": 4.8, "centre_eV": -1.54, "lower_mark_eV": -4.3, "upper_mark_eV": -0.4}}, "shares_within_0.3_eV_of_the_valence_band_top_percent": {"Te 5p": 73, "Se 4p": 23, "Sn 5p": 1, "the rest": 3}, "shares_within_0.3_eV_of_the_conduction_band_bottom_percent": {"Se 4p": 36, "Sn 5s": 31, "Te 5p": 15, "Sn 5p": 5, "Te 5s": 1, "the rest": 13}, "shares_of_the_highest_filled_state_percent": {"Te 5p": 75, "Se 4p": 22, "the rest": 3}, "shares_of_the_lowest_empty_state_percent": {"Se 4p": 33, "Sn 5s": 32, "Te 5p": 11, "Sn 5p": 7, "the rest": 17}}, "ground_state": {"method": "r²SCAN+rVV10", "program": "our DFT code", "energy_above_hull_meV_per_atom": 19, "magnetic_order": "none"}, "notes_on_the_results": {"notes": ["Part of Sn 5p lies far down, among the s bands, which pull its lower mark down to −12.0 eV, and can pull its centre too, which comes out at −4.46 eV, so neither is given as a value.", "The highest energy at which Cs 5p holds most of the states is −7.73 eV, and the next band begins 1.20 eV above that. The highest energy at which Rb 4p holds most of the states is −10.43 eV, and the next band begins 0.40 eV above that.", "These states are calculated without spin–orbit coupling, which would split Cs 5p, Rb 4p, Se 4p, Sn 5p and Te 5p."]}, "run_times": {"this_property": ["Our DFT code, r²SCAN+rVV10 single point with density of states (12 atoms, 4×4×4 k-mesh, 9×9×9 k-mesh for the density of states): 2.4 min on 16 vCPUs (Intel Xeon)."]}}